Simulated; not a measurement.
{"formula": "Ca4HgCl8", "space_group": "C2/m", "property": "spin–orbit splittings at the band edges", "method": {"name": "r²SCAN with spin–orbit coupling", "program": "dft", "known_error": "In our tests on 11 semiconductors with no atom heavier than tellurium, r²SCAN's split-off energies were typically 5% under the measured ones (in Carrier and Wei, arXiv:cond-mat/0403409), while its gaps are usually too narrow, and its spin splittings have had only one test against measurement (Sakano et al., arXiv:1205.3005)."}, "notes": ["The bands, and so the gap, were made self-consistent with spin–orbit coupling, with no atom moved.", "The crystal has an inversion, which with time reversal keeps every level twofold, so no band's spins are split.", "Coordinates of k are in the reciprocal axes of the conventional cell.", "The remaining notes are on the crystal's structure and ground state.", "The gap of a halide in r²SCAN+rVV10 is typically 25 to 35% too narrow, by our tests."], "values": {"r²SCAN_gap_without_the_coupling_eV": 3.98, "r²SCAN_gap_with_the_coupling_eV": 4.0, "valence_top_at": "near k = (0.17, 0.5, 0.33)", "conduction_bottom_at": "zone-boundary point k = (1, 0, 0)", "valence_spin_splitting_meV": 0, "valence_spin_splitting_coefficient_α_eV_Å": 0, "conduction_spin_splitting_meV": 0, "conduction_spin_splitting_coefficient_α_eV_Å": 0}, "structure": {"cell": {"a": 18.914, "b": 4.078, "c": 12.695, "beta": 129.19}, "sites": [["Ca", "4i", 0.1419, 0, 0.4563], ["Ca", "4i", 0.3395, 0, 0.1758], ["Hg", "2a", 0, 0, 0], ["Cl", "4i", 0.0412, 0, 0.749], ["Cl", "4i", 0.2834, 0, 0.9171], ["Cl", "4i", 0.3281, 0, 0.6542], ["Cl", "4i", 0.3766, 0, 0.4202]], "relaxed_in": "r²SCAN+rVV10", "starting_structure": "a calculated one from the Alexandria database"}, "ground_state": {"method": "r²SCAN+rVV10", "program": "dft", "energy_above_hull_meV_per_atom": 53, "magnetic_order": "none"}, "notes_on_the_results": {"notes": ["Without the coupling, neither edge is a threefold level that lies clear of the other bands, so no split-off energy is given."]}, "run_times": {"this_property": ["r²SCAN single point (13 atoms, 24 k-points): 12 s on 4 vCPUs (Intel Xeon).", "r²SCAN single point (13 atoms, 120 k-points): 9 s on 16 vCPUs (Intel Xeon).", "r²SCAN single point with band energies, 2 runs (13 atoms, 24 k-points): 9 s (bands at 42 k-points) and 17 s (bands at 65 k-points) on 16 vCPUs (Intel Xeon).", "r²SCAN+SOC single point with band energies (13 atoms, 24 k-points, with a search for the band edges over many further k-points): 20 s on 16 vCPUs (Intel Xeon).", "Together these used 15 vCPU-minutes."]}}